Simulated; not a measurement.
{"formula": "LiPd(IO3)4", "space_group": "P-1", "property": "band gap", "method": {"name": "HSE06, without phonons or spin–orbit coupling", "program": "dft", "known_error": "In our one test on a magnet of a 4d or 5d metal HSE06's gap was about 2 eV wider than the measured one, and in 44 magnetic insulators of 3d metals it missed by 0.7 eV on average."}, "notes": ["Whether the gap is direct is judged in the zone of the magnetic cell, which is twice as large as the crystal's primitive cell and folds its bands.", "Spin–orbit coupling, which is left out, may change this gap.", "The remaining notes are on the crystal's structure and ground state.", "r²SCAN+rVV10 can choose the wrong magnetic order, or give one to a crystal that really has none."], "caution": "The crystal's structure or ground state is in some doubt; see the notes after the results.", "values": {"band_gap_eV": 2.36, "gap_type": "direct", "least_direct_gap_eV": 2.36, "band_gap_with_spin_orbit_eV": null, "sizes_of_the_largest_moments_within_atomic_spheres_μB": {"Pd": 0.59}}, "structure": {"cell": {"a": 4.873, "b": 6.223, "c": 8.301, "alpha": 89.89, "beta": 89.63, "gamma": 90.73}, "sites": [["Li", "1a", 0, 0, 0], ["Pd", "1c", 0, 0.5, 0], ["I", "2i", 0.0207, 0.7513, 0.6562], ["I", "2i", 0.477, 0.7571, 0.2628], ["O", "2i", 0.1477, 0.7483, 0.8693], ["O", "2i", 0.2412, -0.0215, 0.5979], ["O", "2i", 0.2461, 0.5426, 0.5849], ["O", "2i", 0.2682, 0.2447, 0.8969], ["O", "2i", 0.2599, 0.5244, 0.1877], ["O", "2i", 0.263, 0.969, 0.1885]], "relaxed_in": "r²SCAN+rVV10", "starting_structure": "a guess, made by putting other elements into another crystal's structure, and relaxing or resizing it with learned potentials"}, "ground_state": {"method": "r²SCAN+rVV10", "program": "dft", "energy_above_hull_meV_per_atom": 2, "band_gap_eV": 1.09, "band_gap_with_spin_orbit_eV": 1.08, "magnetic_order": "antiferromagnetic"}, "notes_on_the_results": {"notes": ["HSE06 with spin–orbit coupling isn't set up here for magnets. The change that the coupling makes in r²SCAN+rVV10 would leave a gap of 2.35 eV, but what it does to this partly filled shell there needn't hold in HSE06.", "The remaining notes are on the crystal's structure and ground state.", "The crystal's relaxation moved far from the starting structure."]}, "run_times": {"this_property": ["HSE06 single point with band energies (36 atoms, 3×3×3 k-mesh, bands at 7 k-points, spin-polarised): 2.6 min on 32 vCPUs (Intel Xeon)."]}}